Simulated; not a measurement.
{"formula": "BaAu2P4", "space_group": "Fddd", "property": "quasiparticle band gap", "method": {"name": "G₀W₀ from r²SCAN, without phonons or spin–orbit coupling, but for the values that name the coupling", "program": "dft", "known_error": "In our tests on 16 semiconductors with heavy atoms, none an oxide, G₀W₀ from r²SCAN missed the measured band gap by 0.2 eV on average without spin–orbit coupling, and by 0.13 with it."}, "notes": ["For the gap with spin–orbit coupling, each band edge is moved as the coupling moves it in r²SCAN.", "The DFT code gives the quasiparticle levels, and our own scripts extrapolate them in plane waves and k-points and interpolate them onto a denser mesh of k-points.", "Coordinates of k are in the reciprocal axes of the conventional cell."], "structure": {"origin_choice": 2, "cell": {"a": 6.456, "b": 9.061, "c": 22.313}, "sites": [["Ba", "8a", 0.125, 0.125, 0.125], ["Au", "16g", 0.125, 0.125, 0.2892], ["P", "32h", 0.0638, 0.0116, 0.546]], "relaxed_in": "r²SCAN", "starting_structure": "a measured one from the Crystallography Open Database"}, "values": {"band_gap_eV": 0.77, "gap_type": "indirect", "valence_top_at": "zone-boundary point k = (0.5, 0.5, 0.5)", "conduction_bottom_at": "near k = (0.71, 0, 0)", "least_direct_gap_eV": 1.17, "least_direct_gap_at": "near k = (0.7, 0.08, 0)", "numerical_error_eV": 0.1, "quasiparticle_weight_at_valence_top": 0.77, "quasiparticle_weight_at_conduction_bottom": 0.79, "gap_between_the_same_states_in_r²SCAN_eV": 0.46, "gap_between_the_same_states_with_bare_exchange_eV": 4.7, "band_gap_with_spin_orbit_eV": 0.82, "least_direct_gap_with_spin_orbit_eV": 1.21}, "ground_state": {"method": "r²SCAN", "program": "dft", "energy_above_hull_meV_per_atom": 0, "band_gap_eV": 0.46, "band_gap_with_spin_orbit_eV": 0.51, "magnetic_order": "none"}, "notes_on_the_results": {"notes": ["In r²SCAN the conduction-band bottom lies elsewhere, at a point near k = (0, 0.7, 0). G₀W₀ puts the band there 0.06 eV above its own bottom.", "On 48 k-points, with the screening and the empty bands cut off at 100 eV, G₀W₀'s gap is an unconverged 0.70 eV. Extrapolating the mesh, from 24 and 48 points, changes that by −0.01 eV. Extrapolating the basis, by runs with harder PAW files and cutoffs of up to 260 eV on a coarser mesh, and by a remainder that is fitted to higher cutoffs in small cells, changes it by +0.09 eV. An edge lies between the mesh's points, where the correction is interpolated. The numerical error is about ±0.10 eV, mostly from interpolating between the mesh's k-points."]}, "run_times": {"this_property": ["G₀W₀@r²SCAN quasiparticle energies with their ground state, 3 runs (14 atoms): from 30 s (24 k-points, 809 bands, 100 eV screening cutoff) to 56 s (3 k-points, 3,175 bands, 260 eV screening cutoff) on 16 vCPUs (AMD EPYC), summing to 2.2 min.", "G₀W₀@r²SCAN quasiparticle energies with their ground state, 3 runs (14 atoms, 3 k-points): from 16 s (809 bands, 100 eV screening cutoff) to 59 s (1,639 bands, 165 eV screening cutoff) on 4 vCPUs (AMD EPYC), summing to 1.7 min.", "r²SCAN single point with band energies, 2 runs (14 atoms, 96 k-points): 17 s (bands at 4 k-points) and 22 s (bands at 17 k-points) on 4 vCPUs (AMD EPYC).", "r²SCAN+SOC single point with band energies (14 atoms, 48 k-points, with a search for the band edges over many further k-points): 34 s on 16 vCPUs (AMD EPYC).", "Together these used 54 vCPU-minutes."]}}